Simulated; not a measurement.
{"formula": "CsVOF4", "space_group": "Pnma", "property": "large polarons", "method": {"name": "r²SCAN, by Fröhlich's model and Feynman's solution of it, from the band masses, the Born charges and the vibrations at Γ", "program": "dft", "known_error": "In our tests on six simple semiconductors and halides, the electrons' coupling lay within 20% of the value that follows from measurements in five (listed by Devreese, arXiv:cond-mat/0004497) and was half of it in CuCl (whose measured phonon we took from memory), and holes, edges of d or f bands and compounds of Pb, Bi or Po weren't tested."}, "notes": ["Masses are in electron masses, at the polar phonons' energy from each band edge, and α is the Fröhlich coupling. The model leaves out short-range forces, which can trap a carrier whatever its α.", "Here k is in the reciprocal vectors of the cell that is given.", "The remaining notes are on the crystal's structure and ground state.", "In a chromate or an alkali metal's vanadate, the gap in r²SCAN can be too wide, as four were by 15 to 23% in our tests."], "caution": "Some of these results are doubtful; see the notes after them.", "values": {"electron_frohlich_coupling": null, "electron_polaron_binding_meV": null, "electron_polaron_mass_m_e": null, "hole_frohlich_coupling": null, "hole_polaron_binding_meV": null, "hole_polaron_mass_m_e": null, "mean_longitudinal_polar_phonon_meV": null}, "structure": {"cell": {"a": 5.556, "b": 6.275, "c": 13.956}, "sites": [["Cs", "4c", 0.0087, 0.25, 0.1288], ["V", "4c", 0.5256, 0.25, 0.8564], ["O", "4c", 0.2597, 0.25, 0.5798], ["F", "4c", 0.1565, 0.25, 0.7646], ["F", "4c", 0.2934, 0.25, 0.9455], ["F", "8d", 0.0219, 0.0318, 0.3372]], "relaxed_in": "r²SCAN", "starting_structure": "a measured one from the Crystallography Open Database"}, "ground_state": {"method": "r²SCAN", "program": "dft", "energy_above_hull_meV_per_atom": 0, "magnetic_order": "none"}, "notes_on_the_results": {"notes": ["A vibration at Γ is too near zero to tell whether the crystal would distort. It lies at 26i cm⁻¹, and its kinetic energy is 95% F.", "ε∞ is 2.40. What follows is for the undistorted crystal, and leaves out any vibration that stays imaginary with the long wave's own field. By the others, 1/ε∞ − 1/ε₀, as a mean over directions, is 0.272. The longitudinal polar modes that screen most lie between 9 and 88 meV. One mean stands for them only roughly. Of all this, only ε∞ counts as a value.", "Electrons, at the zone-boundary point k = (0, 0.5, 0): their bands are flat in some direction, so they have no mass, and the model doesn't apply.", "Holes, at Γ: the conductivity mass is 2.4, and α uses ⟨√m⟩² = 15, over 3 bands. Summed over the polar modes, α is 27.28, and with a mean phonon of 25 meV the length √(ħ/2mω) is 3.2 Å. The polaron is bound by 2060 meV, and its mass is 8000. With the band's anisotropy, the coupling is taken to add to the polaron's mass as α = 20.87 would in a round band. The bands' mixing, which is left out, would make the polaron heavier. By direction and band, the masses run from about 4.5 to 560 or more, so one mass stands for them only roughly. The polaron's binding and mass are unsure, since so strongly coupled a carrier may well trap itself and hop, which a large polaron's model doesn't describe. None of these numbers for the holes counts as a value, since the crystal may distort, and since in some directions their band turns back short of the energy at which its mass is fitted, which can make the conductivity mass several times too light, and since in r²SCAN another valley at a point near k = (0, 0.34, 0), or a flat stretch of the band, lies within 0.05 eV of their edge, and the model leaves that out.", "The remaining notes are on the crystal's structure and ground state.", "The crystal's relaxation moved far from the starting structure."]}, "run_times": {"this_property": ["r²SCAN DFPT Γ-point phonons, permittivity and Born charges with their ground state (28 atoms, 24 k-points, further k-points of its own for the field's response): 93 s on 16 vCPUs (Intel Xeon).", "r²SCAN single point with band energies, 4 runs (28 atoms, 24 k-points): from 10 s (bands at 22 k-points) to 36 s (bands at 56 k-points) on 16 vCPUs (Intel Xeon), summing to 82 s.", "r²SCAN single point with band energies, 2 runs (28 atoms, 24 k-points, bands at 7 k-points): 10 to 11 s each on 4 vCPUs (AMD EPYC).", "Together these used 48 vCPU-minutes."]}}